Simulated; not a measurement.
{"formula": "Ag3PO4", "space_group": "Pmn2_1", "property": "refractive index and optical absorption", "method": {"name": "r²SCAN by independent particles, moved to HSE06's gap, without excitons, local fields, phonons or spin–orbit coupling", "program": "dft", "known_error": "In our tests on 54 crystals with direct gaps over 1.2 eV, it missed the refractive index measured below the gap by 3% on average, while Abbe numbers were about a quarter too high, and absorption near the edge was often only half the measured."}, "notes": ["The onsets share the error of HSE06's gap. In our tests on 80 compounds of Cu or Ag, HSE06 missed the measured gap by 0.35 eV on average, and was usually too narrow.", "The remaining notes are on the crystal's structure and ground state.", "r²SCAN puts Cu's and Ag's filled d levels too high, so such a compound's gap is typically 0.8 to 1.5 eV too narrow, and can close."], "caution": "The crystal's structure or ground state is in some doubt; see the notes after the results.", "structure": {"cell": {"a": 6.976, "b": 5.809, "c": 5.454}, "sites": [["Ag", "2a", 0, 0.1972, 0], ["Ag", "4b", 0.2304, 0.615, 0.0356], ["P", "2a", 0, 0.8699, 0.5082], ["O", "2a", 0, 0.1296, 0.5685], ["O", "2a", 0, 0.8379, 0.2267], ["O", "4b", 0.1802, 0.7562, 0.6219]], "relaxed_in": "r²SCAN", "starting_structure": "a calculated one from the Alexandria database"}, "values": {"refractive_index_at_long_wavelengths": 1.98, "electronic_permittivity": 3.91, "refractive_index_at_589_nm": 2.07, "refractive_index_at_589_nm_by_polarisation": {"along a": 2.06, "along b": 2.11, "along c": 2.03}, "birefringence_at_long_wavelengths": 0.053, "birefringence_at_589_nm": 0.076, "abbe_number": null, "onset_of_direct_absorption_at_1_per_μm_eV": 2.53, "onset_above_band_gap_eV": 0.71, "onset_of_direct_absorption_at_10_per_μm_eV": 3.67, "direct_absorption_at_589_nm_per_μm": 0, "efficiency_of_an_ideal_solar_cell_0.5_μm_thick_by_direct_absorption_percent": 8.3}, "measured": ["Measured on Ag3PO4 (cubic, H2_1 type): refractive index 1.975 (at 589 nm).", "Measured on Ag3PO4 (P-43n): refractive index 1.975 (powder, at 589 nm, grain immersion in index oils).", "Measured on Ag3PO4 (cubic H2_1, P-43n): refractive index 1.975 (at 589 nm)."], "ground_state": {"method": "r²SCAN", "program": "dft", "energy_above_hull_meV_per_atom": 24, "magnetic_order": "none"}, "notes_on_the_results": {"notes": ["Every transition is moved up by 1.18 eV, which makes the least direct gap 2.40 eV, as in HSE06. The band gap in HSE06 is 1.82 eV, and without phonons nothing is absorbed between the two.", "The transition across r²SCAN's least direct gap, at Γ, is weak: its Kane energy 2|p|²/m is 0.08 eV, as a mean over polarisations (0.00 along a, 0.00 along b and 0.23 along c). No transition at that point up to 3.0 eV higher has a mean Kane energy of 1 eV.", "Some polarisation reaches 1 per μm at 2.46 eV, and at 2.55 eV all of them do, a spread of 0.09 eV. By axis, it is first reached at 2.53 eV along a, 2.55 eV along b and 2.46 eV along c.", "The mean index rises by 0.1233 from 656 to 486 nm, for an Abbe number of 8.6, which doesn't count, since the crystal absorbs at or near those wavelengths.", "Sunlight (AM1.5G) offers 19.2 mA/cm² above the band gap of 1.82 eV, of which a film 500 nm thick on a mirror, with no reflection at its front, absorbs 6.1 by direct transitions. With only the radiative loss of a perfect absorber with that gap, a film's efficiency would be 8.3%. With so indirect a gap a real film also absorbs with a phonon's help, as silicon does, and could be far more efficient.", "The remaining notes are on the crystal's structure and ground state.", "The crystal lies 24 meV per atom above another structure of this formula, one built by analogy with a form of Ag₃VO₄, in space group C2/c.", "Another structure of this formula, a measured one (COD 1007043) in space group P-43n, lies 12 meV per atom below the crystal."]}, "run_times": {"this_property": ["HSE06 single point with band energies (16 atoms, 90 k-points, bands at 7 k-points): 66 s on 16 vCPUs (AMD EPYC).", "r²SCAN single point with independent-particle optics, 2 runs (16 atoms, 150 k-points): 44 s (1 k-point for the optics, 21 empty bands) and 8.0 min (48 empty bands) on 4 vCPUs (AMD EPYC).", "Together these used 53 vCPU-minutes."]}}